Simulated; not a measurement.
{"formula": "K2MnTe2", "space_group": "Ibam", "property": "electronic permittivity and Born charges", "method": {"name": "HSE06 perturbation theory, with the ions held, on the structure from r²SCAN+rVV10, in its magnetic order", "program": "dft", "known_error": "In our tests of HSE06 on 15 magnetic insulators, beside four in which it gave no value or didn't finish, the electronic permittivity was typically 6% from the measured one, and no crystal's mean error was much over 10%, except in two compounds of Eu, whose values were 20 and 51% too high."}, "notes": ["The indices and the reflectance, at normal incidence, hold well below the gap and above the vibrations, and the polarisability is by Clausius and Mossotti's relation. A single permittivity is a mean over directions, and the single index and the reflectance follow from the mean electronic permittivity. The principal indices are listed lowest first, and the birefringence is their spread.", "Tensors have x along a and y in the plane of a and b, and a Born tensor is that of the atom at its site's listed position, with a row for each direction of the field.", "The structure's stability wasn't tested in HSE06.", "The values leave out spin–orbit coupling.", "The remaining notes are on the crystal's structure and ground state.", "Without a U, the gap in r²SCAN+rVV10 of a compound with moments on an open d shell can be several times too narrow.", "With spin–orbit coupling a gap in r²SCAN+rVV10 is usually too narrow, so it needn't be nearer the real one than the gap without.", "r²SCAN+rVV10 can choose the wrong magnetic order, or give one to a crystal that really has none."], "caution": "Some of these results are doubtful; see the notes after them.", "values": {"electronic_permittivity": 4.24, "refractive_index": 2.06, "principal_refractive_indices": [2.0, 2.001, 2.172], "birefringence": 0.171, "reflectance_below_the_gap": 0.12, "electronic_polarisability_Å3_per_formula_unit": 22.0, "electronic_permittivity_tensor": [[4.0, 0, 0], [0, 4.0, 0], [0, 0, 4.72]], "born_charges_e": [{"site": "K", "mean": 1.16, "tensor": [[1.2, 0.21, 0], [0.06, 1.17, 0], [0, 0, 1.11]]}, {"site": "Mn", "mean": 1.46, "tensor": [[1.09, 0, 0], [0, 1.1, 0], [0, 0, 2.2]]}, {"site": "Te", "mean": -1.89, "tensor": [[-1.75, -0.55, 0], [-0.54, -1.72, 0], [0, 0, -2.2]]}]}, "structure": {"cell": {"a": 7.399, "b": 14.101, "c": 6.797}, "sites": [["K", "8j", 0.1757, 0.357, 0], ["Mn", "4a", 0, 0, 0.25], ["Te", "8j", 0.201, 0.1089, 0]], "relaxed_in": "r²SCAN+rVV10", "starting_structure": "a measured one from the Crystallography Open Database"}, "ground_state": {"method": "r²SCAN+rVV10", "program": "dft", "energy_above_hull_meV_per_atom": 0, "magnetic_order": "antiferromagnetic"}, "notes_on_the_results": {"notes": ["Those differ slightly, which adds to the error of any difference between the runs, and can by itself fail a check.", "The field's k-mesh was a little too coarse. So HSE06's response is corrected by half of the change that PBEsol+U shows from that mesh to a converged one, since HSE06's electronic permittivity changed by about that share in our tests. Uncorrected, the mean electronic permittivity is 4.19."]}, "run_times": {"this_property": ["HSE06 single point (10 atoms, 16 k-points, spin-polarised): 47 s on 16 vCPUs (Intel Xeon).", "HSE06 DFPT permittivity and Born charges with their ground state (10 atoms, 16 k-points, spin-polarised): 24 min on 32 vCPUs (AMD EPYC).", "PBEsol+U single point, 2 runs (10 atoms, spin-polarised): 12 s (32 k-points) and 28 s (135 k-points) on 4 vCPUs (AMD EPYC).", "PBEsol+U single point with band energies (10 atoms, 135 k-points, bands at 61 k-points, spin-polarised): 27 s on 16 vCPUs (AMD EPYC).", "PBEsol+U single point with band energies (10 atoms, 135 k-points, bands at 24 k-points, spin-polarised): 44 s on 4 vCPUs (AMD EPYC).", "PBEsol+U DFPT permittivity and Born charges with their ground state (10 atoms, 16 k-points, spin-polarised): 2.8 min on 4 vCPUs (AMD EPYC).", "PBEsol+U DFPT permittivity and Born charges with their ground state (10 atoms, 48 k-points, further k-points of its own for the field's response, spin-polarised): 44 s on 16 vCPUs (AMD EPYC).", "Together these used 14 vCPU-hours."]}}